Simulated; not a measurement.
{"formula": "Ba2AuAs2", "space_group": "C2/m", "property": "plasma frequency and Fermi velocity", "method": {"name": "r²SCAN+rVV10", "program": "The DFT code and BoltzTraP2 26.3.1", "known_error": "In our tests on 28 metals, its plasma frequencies missed the measured ones by 13% in the median and were mostly too high, most of all in the magnets Fe and FeSn, at 1.7 and 2.6 times the measured."}, "notes": ["BoltzTraP2 interpolated the bands from 1566 irreducible k-points. The sums over the Fermi surface are at 300 K, without spin–orbit coupling. The plasma frequency is Drude's, unscreened. All electrons are taken to have one mean free path λ, which isn't calculated. Correlations that make electrons heavier are left out."], "caution": "Some of these results are doubtful; see the notes after them.", "structure": {"cell": {"a": 11.94, "b": 4.526, "c": 11.589, "beta": 110.19}, "sites": [["Ba", "4i", 0.0819, 0, 0.4035], ["Ba", "4i", 0.3031, 0, 0.854], ["Au", "4i", 0.4258, 0, 0.1814], ["As", "4i", 0.0489, 0, 0.9196], ["As", "4i", 0.3409, 0, 0.3586]], "relaxed_in": "r²SCAN+rVV10", "starting_structure": "a calculated one from the Alexandria database"}, "values": {"plasma_frequency_eV": 0.87, "rms_fermi_velocity_1e5_m_per_s": 4.45, "resistivity_times_mean_free_path_1e-16_ohm_m2": 309, "lowest_plasma_frequency_eV": 0.4, "highest_plasma_frequency_eV": 1.29, "resistivity_times_mean_free_path_along_best_axis_1e-16_ohm_m2": 155, "resistivity_times_mean_free_path_along_worst_axis_1e-16_ohm_m2": null}, "ground_state": {"method": "r²SCAN+rVV10", "program": "dft", "energy_above_hull_meV_per_atom": 54, "magnetic_order": "none"}, "notes_on_the_results": {"notes": ["The plasma frequency is 1.29 eV along b, 0.66 at 19° from c and 0.40 at 19° from the normal to the bc plane, with a root mean square of 0.87. On their own k-mesh, these sums have 0.043 states per eV and atom at the Fermi level.", "The resistivity times λ is 155 × 10⁻¹⁶ Ω m² along b, 404 at 14° from [10−1] and 1300 at 12° from [101], with a harmonic mean of 309. A product of over 999 isn't given as a value, since it is only rough, and the k-mesh's noise can make it far too low.", "In this method it has few carriers, whose number rests on a slight overlap of the bands, so these figures are only rough."]}, "run_times": {"this_property": ["r²SCAN+rVV10 single point with band energies, 7 runs (10 atoms, 180 k-points): from 14 s (bands at 72 k-points) to 64 s (bands at 1,566 k-points) on 16 vCPUs (AMD EPYC), summing to 3.2 min.", "BoltzTraP2, band interpolation and Boltzmann transport, 4 runs (10 atoms, 3 bands): from 2 s (72 irreducible k-points) to 8 s (1,566 irreducible k-points) on 4 vCPUs (AMD EPYC), summing to 15 s.", "Together these used 52 vCPU-minutes."]}}